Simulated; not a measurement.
{"formula": "Sc4InGaC2", "space_group": "P-6m2", "property": "optical response and colour of a metal", "method": {"name": "r²SCAN", "program": "dft", "known_error": "In our tests on 21 metals, its reflectance near 633 nm missed the measured one by 4 percentage points in the median, but by 19 to 28 in copper, TiN and AuAl₂, and in an earlier test by 38 in VN."}, "notes": ["The spectrum is that of independent particles, without local fields or spin–orbit coupling. The free electrons' damping isn't calculated, but taken as 0.1 eV. The transitions between bands are smeared by 0.1 eV, and their lifetimes, which would smooth peaks and dips, are left out.", "A reflectance is a flat surface's at normal incidence, and the colour is that of its mirror reflection in daylight. They and ε are means over polarisations. The film is free-standing and has that mean ε, and the sunlight is AM1.5G. The sphere is far smaller than the wavelength, and a value for a range is a mean over photon energy.", "The lowest plasmon is taken as the first energy at which ε₁ rises through zero with an ε₂ under 2, or under 5 if that zero is sharp. The strongest peak of energy loss can lie far higher. Over 8 eV ε₁ often grazes zero, so the plasmon can be many eV wide, and another zero could have counted. Its energy hasn't been tested against measurement."], "values": {"unscreened_plasma_energy_of_free_electrons_eV": 4.04, "least_unscreened_plasma_energy_over_polarisations_eV": 0.43, "polarisation_of_plasmon_and_onset": "across c", "lowest_plasmon_eV": 12.65, "interband_onset_eV": null, "reflectance_percent": {"450 nm": 39, "550 nm": 48, "633 nm": 54, "650 nm": 55}, "permittivity_at_633_nm": {"ε1": -0.46, "ε2": 13}, "interband_ε2": {"0.5 eV": 15, "0.75 eV": 21, "1 eV": 26, "1.25 eV": 19, "1.5 eV": 15, "2 eV": 12, "3 eV": 8.6, "5 eV": 8.4}, "plasmonic_quality_−ε1/ε2_at_633_nm": 0.04, "colour_CIELAB": {"L*": 75, "a*": 0, "b*": 10, "C*": 10}, "sunlight_absorbed_by_an_opaque_piece_percent": 47, "daylight_through_a_10_nm_film_percent": 37, "width_of_hyperbolic_range_eV": 0.38, "absorption_of_a_small_sphere_in_water_um2_per_um3": {"400 to 700 nm": 21, "700 to 1350 nm": 5.8}, "mean_interband_ε2_from_800_to_2500_nm": 20}, "structure": {"cell": {"a": 3.322, "c": 14.976}, "sites": [["Sc", "2g", 0, 0, 0.3416], ["Sc", "2h", "1/3", "2/3", 0.1773], ["In", "1a", 0, 0, 0], ["Ga", "1d", "1/3", "2/3", 0.5], ["C", "2i", "2/3", "1/3", 0.2574]], "relaxed_in": "r²SCAN", "starting_structure": "a calculated one from the Open Quantum Materials Database"}, "ground_state": {"method": "r²SCAN", "program": "dft", "energy_above_hull_meV_per_atom": 52, "magnetic_order": "none"}, "notes_on_the_results": {"notes": ["The free electrons' plasma energy is 4.04 eV (4.9 across c and 0.4 along c). The plasmon is given for light polarised across c, where the crystal conducts best. That polarisation's ε₁ first rises through zero at 2.85 eV, but with an ε₂ of 7.6 that is too damped to count as a plasmon. The lowest zero that is sharp, or has little loss, is the plasmon at 12.65 eV.", "Up to 8 eV, the mean ε₂ of the transitions between bands has local peaks of 26 at 1.0 eV, 12 at 3.8 eV and 7.8 at 6.2 eV. For light polarised across c, the ε₂ of the transitions between bands is already over 1 at 0.3 eV, the lowest energy that is looked at, so no onset is given. A clear window, in which it stays under 1 just above the plasmon, is looked for only where the plasmon lies under 5 eV.", "At 633 nm, by axis, ε is −6.9 + 13i across c and 12 + 13i along c. Depending on the polarisation, it reflects 60% across c and 42% along c, a contrast of 18 points.", "The absorption of a small sphere of it in water has no strong, clear peak between 0.5 and 5 eV, but rises to 62 μm² per μm³ by 5 eV. The sphere's plasmon needs ε₁ near −3.5 and a small ε₂.", "From 0.3 eV, the lowest energy that is looked at, to 0.68 eV the crystal is hyperbolic: ε₁ is negative for one polarisation and positive for another, and in both larger in size than ε₂. The loss matters least at 0.35 eV, where ε is −168 + 77i across c and 26 + 9.3i along c. Its upper end is set by the negative ε₁, and just beyond it ε is −24 + 25i across c."]}, "run_times": {"this_property": ["r²SCAN single point with independent-particle optics (8 atoms, 507 k-points, 104 bands, k·p interpolation between the k-points): 84 s on 4 vCPUs (AMD EPYC)."]}}